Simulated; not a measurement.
{"formula": "SrBiO3", "space_group": "R3", "property": "surface energy and band edges", "of": {"face": "(1 0 -1 4)", "terminations": ["half a plane of O, with O at 0.45 Å and O at 0.63 Å beneath it as cut", "half a plane of O, with O at 0.38 Å and 2 O at 1.26 Å beneath it as cut"]}, "method": {"name": "r²SCAN on a slab", "program": "dft"}, "notes": ["The cut leaves half of one plane on each side, and a face that ends in a whole plane can have very different values.", "The cut breaks 9.6 Sr–O (2.40 to 2.64 Å) and 5.7 Bi–O (2.13 to 2.41 Å) bonds per nm², for the two new faces together.", "The slab's two sides differ, so its energy and stress are their means, and any pair of numbers is in the order of the terminations.", "The slab is bare and stoichiometric. A learned potential (PET-OMat) chose its cut and starting positions, from which r²SCAN relaxed it, with its middle held.", "The values leave out spin–orbit coupling.", "The remaining notes are on the crystal's structure and ground state.", "The gap in r²SCAN is typically 20 to 30% too narrow, by our tests."], "caution": "Some of these results are doubtful; see the notes after them.", "structure": {"cell": {"a": 6.001, "c": 15.801}, "sites": [["Sr", "3a", 0, 0, 0], ["Sr", "3a", 0, 0, 0.2686], ["Bi", "3a", 0, 0, 0.4842], ["Bi", "3a", 0, 0, 0.7834], ["O", "9b", 0.0628, 0.388, 0.066], ["O", "9b", 0.068, 0.7305, 0.55]], "relaxed_in": "r²SCAN", "starting_structure": "a calculated one from the Alexandria database", "slab": {"atoms": 120, "thickness_A": 18.9, "surface_cell": {"a": 6.0, "b": 17.41, "gamma": 90.0}}}, "values": {"mean_surface_energy_J_per_m2": null, "ionisation_energy_eV": null, "electron_affinity_eV": null}, "ground_state": {"method": "r²SCAN", "program": "dft", "energy_above_hull_meV_per_atom": 39, "magnetic_order": "none"}, "notes_on_the_results": {"notes": ["Those differ slightly, which adds to the error of any difference between the runs, and can by itself fail a check.", "More than 3.5 Å below the face, neighbouring atoms move 0.7 Å against each other as the slab relaxes, so it may no longer be a piece of this crystal. So its figures are unreliable, and none is given as a value.", "The remaining notes are on the crystal's structure and ground state.", "The crystal lies 39 meV per atom above another structure of this formula, a measured one (COD 1008815) in space group P2_1/c."], "on_the_method": {"known_error": "None applies, since it gives no value."}}, "run_times": {"this_property": ["The learned potential PET-OMat, first guess at the structure, which DFT may not use (10 atoms): 11 s on 4 vCPUs (AMD EPYC).", "The learned potential PET-OMat, screening and relaxations of candidate slabs, 6 runs (at most 128 atoms): from 66 s (1 face) to 5.9 min (14 faces) on 16 vCPUs, summing to 15 min.", "r²SCAN single point, 28 runs: from 12 s (20 atoms, 64 k-points) to 14 min (120 atoms, 36 k-points, cell with vacuum) on 16 vCPUs (AMD EPYC), summing to 72 min.", "r²SCAN single point, 9 runs: from 12 s (10 atoms, 80 k-points) to 35 s (40 atoms, 4 k-points, cell with vacuum) on 4 vCPUs (AMD EPYC), summing to 2.8 min.", "r²SCAN single point, 2 runs (40 atoms, cell with vacuum): 27 s (16 k-points) and 80 s (81 k-points) on 16 vCPUs (AMD EPYC).", "r²SCAN relaxation in a fixed cell, 5 runs (cell with vacuum): from 32 s (40 atoms, 6 k-points, 7 steps) to 13 min (120 atoms, 18 k-points, 10 steps) on 16 vCPUs (AMD EPYC), summing to 21 min.", "r²SCAN single point with band energies (60 atoms, 12 k-points, bands at 20 k-points, cell with vacuum): 93 s on 16 vCPUs (AMD EPYC).", "r²SCAN single point with band energies, 2 runs (10 atoms, bands at 1 k-point): 6 s (50 k-points) and 8 s (4×4×4 k-mesh) on 4 vCPUs (AMD EPYC).", "HSE06 single point with band energies (10 atoms, 4×4×4 k-mesh, bands at 1 k-point): 19 s on 16 vCPUs (AMD EPYC).", "HSE06 single point (40 atoms, 4 k-points, cell with vacuum): 45 s on 16 vCPUs (AMD EPYC).", "Together these used 30 vCPU-hours.", "These runs were for 9 cuts of its faces together."]}}